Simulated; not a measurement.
{"formula": "Bi3Ga5O12", "space_group": "Ia-3d", "property": "point defect", "of": {"defect": "Bi vacancy"}, "method": {"name": "HSE06 supercell at one k-point, with the atoms held where r²SCAN left them after a search in PBEsol, and corrected for its size", "program": "VASP 6.6.1, with our DFT code for the band gap and the permittivities, and pydefect 0.10.1 for the correction"}, "notes": ["At a charge of −1 or above, the vacancy's holes can bond the anions around it in many ways. So further starting structures brought those anions together, or moved one towards the empty site. The most promising new structures, if any, were also relaxed in r²SCAN, and count where it finds them clearly lower. A still lower one isn't ruled out.", "In such a compound of Bi, HSE06's gap may be too wide as well as too narrow, and the levels' depths err with it.", "The remaining notes are on the crystal's structure and ground state.", "With spin–orbit coupling a gap in r²SCAN is usually too narrow, so it needn't be nearer the real one than the gap without."], "caution": "Some of these results are doubtful; see the notes after them.", "structure": {"cell": {"a": 12.534}, "sites": [["Bi", "24c", 0.125, 0, 0.25], ["Ga", "16a", 0, 0, 0], ["Ga", "24d", 0.375, 0, 0.25], ["O", "96h", 0.0311, 0.0514, 0.6478]], "relaxed_in": "r²SCAN", "starting_structure": "a calculated one from the Alexandria database"}, "values": {"host_band_gap_eV": 4.41, "stable_charges": null, "transition_levels": [{"charges": "0/-3", "above_valence_band_eV": null, "below_conduction_band_eV": null}]}, "ground_state": {"method": "r²SCAN", "program": "our DFT code", "energy_above_hull_meV_per_atom": 25, "magnetic_order": "none"}, "notes_on_the_results": {"notes": ["Charges from +1 to −3 were calculated, in a supercell of 80 atoms whose images lie 10.9 Å apart. There, at one mean-value k-point, away from Γ, VASP relaxed 29 defect structures with PBEsol, and then, with r²SCAN, the best at each charge that the defect held. A relaxation stops, often at its first step in the second functional, once it is predicted to gain under 4 meV more in the first or 8 meV in the second, and that gain is counted. One that runs out of steps may have up to 50 meV left. The size correction (after Kumagai and Oba) uses a static permittivity of 54.", "VASP then ran HSE06 on four of the defect's structures and on the perfect cell, with the atoms held. Those are the states that were stable in r²SCAN or might become so, and the hybrid hasn't tested any other charge. The valence-band top is the perfect cell's highest level, moved by r²SCAN's step from its k-point to the true top, and the gap of 4.4 eV is HSE06's by our DFT code. These values leave out spin–orbit coupling, which narrows the ground state's gap by 0.59 eV.", "As the Fermi level rises through the gap, the defect's charge seems to go from 0 to −3. (0/−3) isn't settled: at a charge of −2, the search for a trapped hole found only one that has at most a quarter of its orbital on any one atom, and whose depth this method can't give. Such a carrier can still be a small polaron that one atom shares with its neighbours. By r²SCAN or r²SCAN+rVV10, with the self-interaction taken out, most that we examined had over two thirds of their orbital on seven atoms. Whatever that state's energy, the charges −1 and −3 cross 0.39 eV above the valence-band top and 4.02 eV below the conduction-band bottom. The charge of 0 may not be stable at all, since the state at a charge of −2 may lie lower. No positive state was found to be stable in the gap (though the crossing (+1/0) lies only 0.18 eV inside the valence band).", "Counting from the valence-band top, the study from r²SCAN's energies, in the same gap, has (0/−1) at 0.08 eV; (−1/−3) unsettled at 0.27 eV. Not all of that study's levels are settled.", "At a charge of −3, its 8 nearest O (at first 2.43 to 2.54 Å away) move about 0.15 Å outwards. At a charge of 0, with one unpaired electron and 71% of the atoms' spin on four O and one Bi, its 8 nearest O (at first 2.43 to 2.54 Å away) move by up to 0.2 Å outwards and 0.2 Å inwards, and two O have formed a bond of 1.50 Å.", "At a charge of +1, HSE06 leaves a force of 1.1 eV/Å, net of any in the perfect cell, on an atom of a localised state that misses being stable by 0.18 eV, so that state might gain up to some tenths of an eV by relaxing. At a charge of 0 a carrier has a wide orbital, which in so small a cell gains up to 0.13 eV too much by exchange with itself, so it may be bound that much less.", "These further numbers aren't settled. By HSE06's own states, at +1, 0, −1 and −3, (0/−3) lies 0.41 eV above the valence-band top. The energy of a hole in a wide orbital depends on the cell. At its one k-point, the perfect crystal's highest filled level lies 0.07 eV below the valence-band top, and the hole gains up to 0.13 eV by exchange with itself.", "The study in r²SCAN has these doubts, which the hybrid hasn't tested. With the Fermi level at the valence-band top, Ga on Bi's site and a distant vacancy of Ga together cost 2.1 eV less, so there this vacancy may turn into such a pair.", "The remaining notes are on the crystal's structure and ground state.", "The ground state's band edges weren't searched for again with spin–orbit coupling, so its gap with that may be too wide.", "Without spin–orbit coupling, a wide gap in r²SCAN of an oxide of Bi is typically within about 10% of the measured edge of absorption."], "on_the_method": {"known_error": "This sort of defect wasn't checked systematically, but donors' levels deeper than 0.1 eV were 0.3 eV from measured ones on average, and anion vacancies' 0.5 eV."}}, "run_times": {"this_property": ["Our DFT code, r²SCAN single point (80 atoms, 3×3×3 k-mesh): 11 s on 16 vCPUs (AMD EPYC).", "Our DFT code, HSE06 single point with band energies (80 atoms, 2×2×2 k-mesh, bands at 2 k-points): 6.7 min on 32 vCPUs (Intel Xeon).", "Our DFT code, r²SCAN single point with band energies (80 atoms, 3×3×3 k-mesh, bands at 4 k-points): 14 s on 16 vCPUs (AMD EPYC).", "Our DFT code, r²SCAN DFPT Γ-point phonons, permittivity and Born charges with their ground state (80 atoms, 3×3×3 k-mesh, further k-points of its own for the field's response): 8.0 min on 16 vCPUs (AMD EPYC).", "pydefect, finite-size charge corrections, 42 runs: 2 to 3 s each on 4 vCPUs (AMD EPYC), summing to 1.7 min.", "Its runs, timed or not, include those on the perfect crystal, and the semilocal search for the defect's structures."]}}